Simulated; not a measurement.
{"series": "The Bi–Pt system: Hall coefficients", "what_changes": "the structure, and the share of Pt where the formulas differ", "about": "These values are gathered from the members' own records, and the series may have further members that aren't given here. A pair of members is compared in the methods that have both. The methods disagree on it if two put it in opposite orders, each by more than any stated margin, and it's otherwise too close to tell if one is within that margin. Signs are counted likewise. A percentage is null where the mean size is within the margin. Agreement between methods doesn't show that they're right.", "quantities": [{"quantity": "the mean weak-field Hall coefficient at 295 K, for equal mean free paths, in 1e-10 m³/C", "methods_and_checks": ["Plane-wave PAW DFT, on perfect crystals at zero pressure, some of which may really be disordered, or stable only at another pressure or temperature. The main method is r²SCAN. Every method takes the main one's 0 K lattice. The transport is semiclassical, and the scattering isn't calculated: all states are assumed to have equal paths. The mean is a third of the Hall tensor's trace, and is negative for electrons. Our Hall coefficients missed their lab check, which was fixed beforehand for equal paths. In 15 nonmagnetic compounds at room temperature, two of them silicides and none an aluminide, the main method's differed from the measured ones by a median 59%, with one sign wrong, and 5 of 14 elements' signs were wrong too. For equal times the compounds' differed by 57%, with no sign wrong. With the phonons' own scattering they differed by 39%, with no sign wrong, in the 14 that gave a value. Most of the measurements are of films or were read off figures, and three doubtful ones were left out. Other studies of three of our worst misses, which we looked for only afterwards, differ from those used by up to tenfold and lie nearer to ours, so these figures may overstate our errors up to twofold."], "members": [{"member": "PtBi2 (P31m)", "note": "Dispersion may matter to its structure, and was left out, so any weakly bound layers or chains may lie too far apart.", "r²SCAN": 8.07, "PBEsol": 7.29, "LAK": 7.35, "HSE06": 7.3, "r²SCAN with spin–orbit coupling": 9.54}, {"member": "PtBi2 (Pa-3)", "note": "Dispersion may matter to its structure, and was left out, so any weakly bound layers or chains may lie too far apart. The mean Hall coefficient's sign depends on the scattering: r²SCAN's for equal paths is the opposite of that for equal times, and so may be wrong. In r²SCAN its bands' parts of the mean Hall coefficient for equal paths nearly cancel, so unequal scattering could change even its sign.", "r²SCAN": 5.28, "PBEsol": 4.28, "LAK": 6.22, "HSE06": 5.95, "r²SCAN with spin–orbit coupling": 25.9}, {"member": "PtBi2 (Pbca)", "note": "Dispersion may matter to its structure, and was left out, so any weakly bound layers or chains may lie too far apart. In r²SCAN its bands' parts of the mean Hall coefficient for equal paths nearly cancel, so unequal scattering could change even its sign.", "r²SCAN": -7.6, "PBEsol": -4.72, "LAK": -9.94, "HSE06": -8.08, "r²SCAN with spin–orbit coupling": -31.5}, {"member": "PtBi (P6_3/mmc)", "note": "In HSE06 the program warned of a possible lower state, with a gap or unpaired spins, though true metals can get that warning too. None was searched for.", "r²SCAN": -1.29, "PBEsol": -1.27, "LAK": -1.32, "HSE06": -1.28, "r²SCAN with spin–orbit coupling": -1.35}], "agreement": {"margin": 0.05, "all methods": {"on_each_member's_sign": {"agree": 4, "disagree": 0}, "on_each_pair's_order": {"agree": 5, "disagree": 1}}, "PBEsol against r²SCAN": {"on_each_member's_sign": {"agree": 4, "disagree": 0}, "on_each_pair's_order": {"agree": 6, "disagree": 0}, "mean_difference": 0.28, "mean_absolute_difference_as_percent_of_the_mean_size": 21.0, "mean_absolute_difference_in_changes_between_members_as_percent_of_their_mean_size": 23.2}, "LAK against r²SCAN": {"on_each_member's_sign": {"agree": 4, "disagree": 0}, "on_each_pair's_order": {"agree": 6, "disagree": 0}, "mean_difference": -0.538, "mean_absolute_difference_as_percent_of_the_mean_size": 18.1, "mean_absolute_difference_in_changes_between_members_as_percent_of_their_mean_size": 19.7}, "HSE06 against r²SCAN": {"on_each_member's_sign": {"agree": 4, "disagree": 0}, "on_each_pair's_order": {"agree": 6, "disagree": 0}, "mean_difference": -0.143, "mean_absolute_difference_as_percent_of_the_mean_size": 8.7, "mean_absolute_difference_in_changes_between_members_as_percent_of_their_mean_size": 9.0}, "r²SCAN with spin–orbit coupling against r²SCAN": {"on_each_member's_sign": {"agree": 4, "disagree": 0}, "on_each_pair's_order": {"agree": 5, "disagree": 1}, "mean_difference": -0.468, "mean_absolute_difference_as_percent_of_the_mean_size": 207.1, "mean_absolute_difference_in_changes_between_members_as_percent_of_their_mean_size": 252.1}}}, {"quantity": "the mean weak-field Hall coefficient at 295 K, for equal relaxation times, in 1e-10 m³/C", "methods_and_checks": ["Plane-wave PAW DFT, on perfect crystals at zero pressure, some of which may really be disordered, or stable only at another pressure or temperature. The main method is r²SCAN. Every method takes the main one's 0 K lattice. The transport is semiclassical, and the scattering isn't calculated: all states are assumed to have equal times. The mean is a third of the Hall tensor's trace, and is negative for electrons. Our Hall coefficients missed their lab check, which was fixed beforehand for equal paths. In 15 nonmagnetic compounds at room temperature, two of them silicides and none an aluminide, the main method's differed from the measured ones by a median 59%, with one sign wrong, and 5 of 14 elements' signs were wrong too. For equal times the compounds' differed by 57%, with no sign wrong. With the phonons' own scattering they differed by 39%, with no sign wrong, in the 14 that gave a value. Most of the measurements are of films or were read off figures, and three doubtful ones were left out. Other studies of three of our worst misses, which we looked for only afterwards, differ from those used by up to tenfold and lie nearer to ours, so these figures may overstate our errors up to twofold."], "members": [{"member": "PtBi2 (P31m)", "note": "Dispersion may matter to its structure, and was left out, so any weakly bound layers or chains may lie too far apart.", "r²SCAN": 4.43, "PBEsol": 3.89, "LAK": 4.39, "HSE06": 3.83, "r²SCAN with spin–orbit coupling": 0.295}, {"member": "PtBi2 (Pa-3)", "note": "Dispersion may matter to its structure, and was left out, so any weakly bound layers or chains may lie too far apart. The mean Hall coefficient's sign depends on the scattering: r²SCAN's for equal paths is the opposite of that for equal times, and so may be wrong. In r²SCAN its bands' parts of the mean Hall coefficient for equal paths nearly cancel, so unequal scattering could change even its sign.", "r²SCAN": -3.16, "PBEsol": -1.26, "LAK": -5.38, "HSE06": -3.08, "r²SCAN with spin–orbit coupling": 25.8}, {"member": "PtBi2 (Pbca)", "note": "Dispersion may matter to its structure, and was left out, so any weakly bound layers or chains may lie too far apart. In r²SCAN its bands' parts of the mean Hall coefficient for equal paths nearly cancel, so unequal scattering could change even its sign.", "r²SCAN": -13.2, "PBEsol": -8.56, "LAK": -16.7, "HSE06": -14.0, "r²SCAN with spin–orbit coupling": -42.2}, {"member": "PtBi (P6_3/mmc)", "note": "In HSE06 the program warned of a possible lower state, with a gap or unpaired spins, though true metals can get that warning too. None was searched for.", "r²SCAN": -0.899, "PBEsol": -0.797, "LAK": -0.979, "HSE06": -0.892, "r²SCAN with spin–orbit coupling": -1.0}], "agreement": {"margin": 0.05, "all methods": {"on_each_member's_sign": {"agree": 3, "disagree": 1}, "on_each_pair's_order": {"agree": 4, "disagree": 2}}, "PBEsol against r²SCAN": {"on_each_member's_sign": {"agree": 4, "disagree": 0}, "on_each_pair's_order": {"agree": 6, "disagree": 0}, "mean_difference": 1.53, "mean_absolute_difference_as_percent_of_the_mean_size": 33.1, "mean_absolute_difference_in_changes_between_members_as_percent_of_their_mean_size": 31.4}, "LAK against r²SCAN": {"on_each_member's_sign": {"agree": 4, "disagree": 0}, "on_each_pair's_order": {"agree": 6, "disagree": 0}, "mean_difference": -1.46, "mean_absolute_difference_as_percent_of_the_mean_size": 26.9, "mean_absolute_difference_in_changes_between_members_as_percent_of_their_mean_size": 22.7}, "HSE06 against r²SCAN": {"on_each_member's_sign": {"agree": 4, "disagree": 0}, "on_each_pair's_order": {"agree": 6, "disagree": 0}, "mean_difference": -0.328, "mean_absolute_difference_as_percent_of_the_mean_size": 6.9, "mean_absolute_difference_in_changes_between_members_as_percent_of_their_mean_size": 5.9}, "r²SCAN with spin–orbit coupling against r²SCAN": {"on_each_member's_sign": {"agree": 3, "disagree": 1}, "on_each_pair's_order": {"agree": 4, "disagree": 2}, "mean_difference": -1.07, "mean_absolute_difference_as_percent_of_the_mean_size": 286.8, "mean_absolute_difference_in_changes_between_members_as_percent_of_their_mean_size": 322.6}}}, {"quantity": "the transverse magnetoresistance at 295 K, in 10 T and for a path of 10 nm, in %", "methods_and_checks": ["Plane-wave PAW DFT, on perfect crystals at zero pressure, some of which may really be disordered, or stable only at another pressure or temperature. The main method is r²SCAN. Every method takes the main one's 0 K lattice. The transport is semiclassical, and the scattering isn't calculated: all states are assumed to have equal paths. It's a mean over three axes at right angles, and has no lab check."], "members": [{"member": "PtBi2 (P31m)", "note": "Dispersion may matter to its structure, and was left out, so any weakly bound layers or chains may lie too far apart.", "r²SCAN": 4.0, "PBEsol": 4.2, "LAK": 3.9, "HSE06": 4.2, "r²SCAN with spin–orbit coupling": 2.6}, {"member": "PtBi2 (Pa-3)", "note": "Dispersion may matter to its structure, and was left out, so any weakly bound layers or chains may lie too far apart.", "r²SCAN": 4.4, "PBEsol": 4.6, "LAK": 4.4, "HSE06": 4.4, "r²SCAN with spin–orbit coupling": 4.0}, {"member": "PtBi2 (Pbca)", "note": "Dispersion may matter to its structure, and was left out, so any weakly bound layers or chains may lie too far apart.", "r²SCAN": 4.7, "PBEsol": 5.2, "LAK": 4.3, "HSE06": 4.6, "r²SCAN with spin–orbit coupling": 4.3}, {"member": "PtBi (P6_3/mmc)", "note": "In HSE06 the program warned of a possible lower state, with a gap or unpaired spins, though true metals can get that warning too. None was searched for.", "r²SCAN": 1.2, "PBEsol": 1.2, "LAK": 1.2, "HSE06": 1.2, "r²SCAN with spin–orbit coupling": 0.9}], "agreement": {"margin": 0.01, "all methods": {"on_each_member's_sign": {"agree": 4, "disagree": 0}, "on_each_pair's_order": {"agree": 5, "disagree": 1}}, "PBEsol against r²SCAN": {"on_each_member's_sign": {"agree": 4, "disagree": 0}, "on_each_pair's_order": {"agree": 6, "disagree": 0}, "mean_difference": 0.225, "mean_absolute_difference_as_percent_of_the_mean_size": 6.3, "mean_absolute_difference_in_changes_between_members_as_percent_of_their_mean_size": 13.8}, "LAK against r²SCAN": {"on_each_member's_sign": {"agree": 4, "disagree": 0}, "on_each_pair's_order": {"agree": 5, "disagree": 1}, "mean_difference": -0.125, "mean_absolute_difference_as_percent_of_the_mean_size": 3.5, "mean_absolute_difference_in_changes_between_members_as_percent_of_their_mean_size": 11.9}, "HSE06 against r²SCAN": {"on_each_member's_sign": {"agree": 4, "disagree": 0}, "on_each_pair's_order": {"agree": 6, "disagree": 0}, "mean_difference": 0.025, "mean_absolute_difference_as_percent_of_the_mean_size": 2.1, "mean_absolute_difference_in_changes_between_members_as_percent_of_their_mean_size": 8.3}, "r²SCAN with spin–orbit coupling against r²SCAN": {"on_each_member's_sign": {"agree": 4, "disagree": 0}, "on_each_pair's_order": {"agree": 6, "disagree": 0}, "mean_difference": -0.625, "mean_absolute_difference_as_percent_of_the_mean_size": 17.5, "mean_absolute_difference_in_changes_between_members_as_percent_of_their_mean_size": 30.3}}}]}